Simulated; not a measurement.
{"formula": "C20H20Cl2CoN4O10", "space_group": "P-1", "property": "electric field gradients and quadrupole couplings", "method": {"name": "r²SCAN+rVV10", "program": "dft", "known_error": "In our tests on 74 crystals, none a known magnet or with a U, 83 quadrupole couplings lay typically 10% from the measured ones, but small ones can be far off, and in four salts with nearly degenerate d orbitals Fe's Mössbauer splittings were mostly 1.6 to 3 times too large."}, "notes": ["The gradients are for atoms at rest. Vzz is the tensor's principal value of largest size. A coupling is the size of eQVzz/h, for the isotope's tabulated quadrupole moment Q (Stone, IAEA, INDC(NDS)-0833, 2021). A site's number counts its element's sites in the structure's order.", "The gradients are those of the magnetic state, whose order, uneven filling of the orbitals or slight distortion can give a site a gradient or an asymmetry that the structure's symmetry forbids. Where it makes a site's atoms differ, the largest is given. An NQR line leaves out the hyperfine field of that order, which would split it.", "Our tests had no ²H, and no ¹⁴N in a molecule. Where water or a CH₃, NH₃ or NH₄ group turns, a measured coupling is an average, and can be far smaller.", "The remaining notes are on the crystal's structure and ground state.", "Without a U, the gap in r²SCAN+rVV10 of a compound with moments on an open d shell can be several times too narrow.", "r²SCAN+rVV10 can choose the wrong magnetic order, or give one to a crystal that really has none."], "caution": "Some of these results are doubtful; see the notes after them.", "values": {"sites": {"N1": {"Vzz_1e21_V_per_m2": -8.35, "asymmetry": 0.27, "isotope": "14N", "quadrupole_coupling_size_MHz": 4.13, "highest_NQR_line_MHz": 3.38}, "N2": {"Vzz_1e21_V_per_m2": -6.92, "asymmetry": 0.22, "isotope": "14N", "quadrupole_coupling_size_MHz": 3.42, "highest_NQR_line_MHz": 2.75}, "H1": {"Vzz_1e21_V_per_m2": 2.78, "asymmetry": 0.07, "isotope": "2H", "quadrupole_coupling_size_MHz": 0.192, "highest_NQR_line_MHz": 0.148}, "H2": {"Vzz_1e21_V_per_m2": 2.13, "asymmetry": 0.16, "isotope": "2H", "quadrupole_coupling_size_MHz": 0.148, "highest_NQR_line_MHz": 0.116}, "H3": {"Vzz_1e21_V_per_m2": 2.79, "asymmetry": 0.08, "isotope": "2H", "quadrupole_coupling_size_MHz": 0.193, "highest_NQR_line_MHz": 0.148}, "H4": {"Vzz_1e21_V_per_m2": 2.82, "asymmetry": 0.08, "isotope": "2H", "quadrupole_coupling_size_MHz": 0.195, "highest_NQR_line_MHz": 0.15}, "H5": {"Vzz_1e21_V_per_m2": 2.84, "asymmetry": 0.07, "isotope": "2H", "quadrupole_coupling_size_MHz": 0.196, "highest_NQR_line_MHz": 0.151}, "H6": {"Vzz_1e21_V_per_m2": 4.1, "asymmetry": 0.09, "isotope": "2H", "quadrupole_coupling_size_MHz": 0.283, "highest_NQR_line_MHz": 0.219}, "H7": {"Vzz_1e21_V_per_m2": 2.83, "asymmetry": 0.07, "isotope": "2H", "quadrupole_coupling_size_MHz": 0.195, "highest_NQR_line_MHz": 0.15}, "H8": {"Vzz_1e21_V_per_m2": 2.82, "asymmetry": 0.08, "isotope": "2H", "quadrupole_coupling_size_MHz": 0.195, "highest_NQR_line_MHz": 0.15}, "H9": {"Vzz_1e21_V_per_m2": 2.81, "asymmetry": 0.08, "isotope": "2H", "quadrupole_coupling_size_MHz": 0.194, "highest_NQR_line_MHz": 0.149}, "H10": {"Vzz_1e21_V_per_m2": 2.83, "asymmetry": 0.08, "isotope": "2H", "quadrupole_coupling_size_MHz": 0.196, "highest_NQR_line_MHz": 0.15}, "Co": {"Vzz_1e21_V_per_m2": -12.3, "asymmetry": 0.19, "isotope": "59Co", "quadrupole_coupling_size_MHz": 125, "highest_NQR_line_MHz": 26.7}, "C1": {"Vzz_1e21_V_per_m2": 3.3, "asymmetry": 0.36}, "C2": {"Vzz_1e21_V_per_m2": 3.09, "asymmetry": 0.64}, "C3": {"Vzz_1e21_V_per_m2": 2.99, "asymmetry": 0.09}, "C4": {"Vzz_1e21_V_per_m2": 3.01, "asymmetry": 0.09}, "C5": {"Vzz_1e21_V_per_m2": 3.12, "asymmetry": 0.81}, "C6": {"Vzz_1e21_V_per_m2": 3.11, "asymmetry": 0.7}, "C7": {"Vzz_1e21_V_per_m2": 3.17, "asymmetry": 0.81}, "C8": {"Vzz_1e21_V_per_m2": 3.01, "asymmetry": 0.1}, "C9": {"Vzz_1e21_V_per_m2": 3.01, "asymmetry": 0.12}, "C10": {"Vzz_1e21_V_per_m2": 3.34, "asymmetry": 0.36}, "O1": {"Vzz_1e21_V_per_m2": -12.9, "asymmetry": 0.75, "isotope": "17O", "quadrupole_coupling_size_MHz": 7.97, "highest_NQR_line_MHz": 2.2}, "O2": {"Vzz_1e21_V_per_m2": 20.3, "asymmetry": 0.11, "isotope": "17O", "quadrupole_coupling_size_MHz": 12.5, "highest_NQR_line_MHz": 3.75}, "O3": {"Vzz_1e21_V_per_m2": 19.5, "asymmetry": 0.03, "isotope": "17O", "quadrupole_coupling_size_MHz": 12.0, "highest_NQR_line_MHz": 3.61}, "O4": {"Vzz_1e21_V_per_m2": 19.6, "asymmetry": 0.03, "isotope": "17O", "quadrupole_coupling_size_MHz": 12.1, "highest_NQR_line_MHz": 3.63}, "O5": {"Vzz_1e21_V_per_m2": 19.4, "asymmetry": 0.02, "isotope": "17O", "quadrupole_coupling_size_MHz": 12.0, "highest_NQR_line_MHz": 3.6}, "Cl": {"Vzz_1e21_V_per_m2": 1.38, "asymmetry": 0.15, "Vzz_axis": "towards a neighbouring O", "isotope": "35Cl", "quadrupole_coupling_size_MHz": 2.72, "highest_NQR_line_MHz": 1.37}}}, "structure": {"cell": {"a": 7.339, "b": 8.563, "c": 9.946, "alpha": 106.79, "beta": 94.82, "gamma": 107.31}, "sites": [["N", "2i", 0.0973, 0.7166, 0.2459], ["N", "2i", 0.1778, 0.191, 0.187], ["H", "2i", 0.0918, 0.0348, 0.3091], ["H", "2i", 0.129, 0.7957, 0.1142], ["H", "2i", 0.1251, 0.4904, 0.8969], ["H", "2i", 0.2014, 0.6512, 0.7298], ["H", "2i", 0.2543, 0.7718, 0.5875], ["H", "2i", 0.2597, 0.8472, 0.0021], ["H", "2i", 0.281, 0.3683, 0.0844], ["H", "2i", 0.3139, 0.9098, 0.4046], ["H", "2i", 0.3114, 0.2391, 0.5306], ["H", "2i", 0.4928, 0.4104, 0.7057], ["Co", "1a", 0, 0, 0], ["C", "2i", 0.0196, 0.5451, 0.4469], ["C", "2i", 0.0436, 0.4367, 0.7882], ["C", "2i", 0.0867, 0.5264, 0.6928], ["C", "2i", 0.1656, 0.7064, 0.4819], ["C", "2i", 0.1887, 0.1587, 0.3108], ["C", "2i", 0.1994, 0.7859, 0.3793], ["C", "2i", 0.2927, 0.3447, 0.1854], ["C", "2i", 0.3128, 0.2752, 0.435], ["C", "2i", 0.4213, 0.4683, 0.3047], ["C", "2i", 0.4339, 0.4355, 0.4345], ["O", "2i", 0.1319, 0.8326, 0.0257], ["O", "2i", 0.1872, 0.1117, 0.8697], ["O", "2i", 0.3701, 0.1073, 0.6863], ["O", "2i", 0.4026, 0.9493, 0.8415], ["O", "2i", 0.4728, 0.7433, 0.0722], ["Cl", "2i", 0.3746, 0.1062, 0.8313]], "relaxed_in": "r²SCAN+rVV10", "starting_structure": "a measured one from the Crystallography Open Database"}, "ground_state": {"method": "r²SCAN+rVV10", "program": "dft", "energy_above_hull_meV_per_atom": 506, "magnetic_order": "ferromagnetic", "kind_of_order_is_decided_in_this_method": false}, "notes_on_the_results": {"notes": ["By Löwdin's projections, Cl's p orbital along the axis of Vzz holds 1.01 electrons, and the two across it 1.00 each on average. These counts move charge from anions to cations, so they compare only between sites with like neighbours, and to about 0.03 electron. In our tests an imbalance of under 0.2 electron followed the gradient poorly.", "Where the asymmetry is near 1, Vzz's sign and axis say little.", "The remaining notes are on the crystal's structure and ground state.", "The magnetic order is undecided, since the lowest states are too close to rank with confidence. The spins lie 7.3 Å or more apart and hardly couple, so they would be paramagnetic at all but the lowest temperatures."]}, "run_times": {"this_property": ["r²SCAN+rVV10 single point with electric field gradients (57 atoms, 96 k-points, spin-polarised): 3.7 min on 16 vCPUs (AMD EPYC).", "r²SCAN+rVV10 single point (57 atoms, 96 k-points, spin-polarised): 4.9 min on 16 vCPUs (AMD EPYC).", "Together these used 2.3 vCPU-hours."]}}